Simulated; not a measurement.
{"formula": "Pd3S2", "space_group": "R32", "property": "band gap", "method": {"name": "HSE06, without phonons or spin–orbit coupling", "program": "dft", "known_error": "In our tests HSE06 closed several narrow gaps, of up to 0.3 eV, and an optical one of 0.75 eV. A zero can also be false where the real crystal has a lower symmetry."}, "notes": ["The calculation keeps the crystal's symmetry, so it could miss a gap that needs orbitals or charges to order, or atoms to pair."], "structure": {"cell": {"a": 6.17, "c": 7.815}, "sites": [["Pd", "9d", 0.7422, 0, 0], ["S", "6c", 0, 0, 0.2409]], "relaxed_in": "r²SCAN", "starting_structure": "a calculated one from the Alexandria database"}, "values": {"band_gap_eV": 0.0}, "ground_state": {"method": "r²SCAN", "program": "dft", "energy_above_hull_meV_per_atom": 114, "band_gap_eV": 0.0, "magnetic_order": "none"}, "run_times": {"this_property": ["HSE06 single point with band energies (5 atoms, 6×6×6 k-mesh, bands at 3 k-points): 32 s on 16 vCPUs (AMD EPYC).", "HSE06 single point (5 atoms, 6×6×6 k-mesh): 21 s on 16 vCPUs (AMD EPYC).", "Together these used 14 vCPU-minutes."]}}